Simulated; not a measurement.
{"formula": "Ca4LaO(BO3)3", "space_group": "Cm", "property": "point defect", "of": {"defect": "interstitial O"}, "method": {"name": "r²SCAN supercell at one k-point, searched from several starting structures in PBEsol, corrected for its size, and set against HSE06's band edges", "program": "VASP 6.6.1, with our DFT code for the band edges and the permittivity, and pydefect 0.10.1 for the correction"}, "notes": ["Charges from +2 to −2 were calculated, in a supercell of 72 atoms whose images lie 9.8 Å apart. There, at one mean-value k-point, away from Γ, VASP relaxed 17 defect structures with PBEsol, and then, with r²SCAN, the best at each charge that the defect held. A relaxation stops, often at its first step in the second functional, once it is predicted to gain under 4 meV more in the first or 8 meV in the second, and that gain is counted. One that runs out of steps may have up to 50 meV left. The size correction (after Kumagai and Oba) uses a static permittivity of 8.8 to 14.7 by axis.", "The remaining notes are on the crystal's structure and ground state.", "The gap in r²SCAN is typically 20 to 30% too narrow, by our tests."], "caution": "Some of these results are doubtful; see the notes after them.", "values": {"host_band_gap_eV": 6.06, "stable_charges": [1, 0, -2], "transition_levels": [{"charges": "+1/0", "above_valence_band_eV": 0.64, "below_conduction_band_eV": 5.42}, {"charges": "0/-2", "above_valence_band_eV": 2.36, "below_conduction_band_eV": 3.7}], "formation_energy_with_fermi_level_at_valence_band_top_eV": {"+1": 1.26, "0": 1.9, "-1": 4.76, "-2": 6.62}, "formation_energy_with_fermi_level_in_mid_gap_eV": 0.56, "growth_for_these_energies": {"favours_the_defect": "most", "chemical_potentials_from_elements_at_0_K_eV": {"O": -1.1}, "in_equilibrium_with": ["O₂ gas at 1000 K and 1 bar"]}, "opposite_growth": {"chemical_potentials_from_elements_at_0_K_eV": {"O": -4.8}, "in_equilibrium_with": ["solid Ca₃(BO₃)₂ from the Materials Project", "solid La₂₆O₂₇(BO₃)₈ from the Materials Project", "solid Ca₃La₃(BO₃)₅ from the Materials Project", "solid LaB₆ from the Materials Project"], "adds_to_formation_energy_eV": 3.7}, "unpaired_electrons": {"+1": 1, "0": 0, "-2": 0}}, "structure": {"cell": {"a": 8.147, "b": 16.047, "c": 3.628, "beta": 101.4}, "sites": [["Ca", "4b", 0, 0.1144, 0], ["Ca", "4b", 0.1287, 0.3186, 0.3381], ["La", "2a", 0.3532, 0, 0.6652], ["B", "2a", 0.7412, 0, 0.3764], ["B", "4b", 0.3128, 0.1958, 0.7578], ["O", "2a", 0.1734, 0, 0.0818], ["O", "2a", 0.5683, 0, 0.279], ["O", "4b", 0.1601, 0.1687, 0.5588], ["O", "4b", 0.322, 0.2707, 0.9453], ["O", "4b", 0.326, 0.4252, 0.4247], ["O", "4b", 0.4554, 0.1485, 0.7631]], "relaxed_in": "r²SCAN", "starting_structure": "a measured one from the Crystallography Open Database"}, "ground_state": {"method": "r²SCAN", "program": "our DFT code", "energy_above_hull_meV_per_atom": 1, "magnetic_order": "none"}, "notes_on_the_results": {"notes": ["Aligned by the mean electrostatic potential, HSE06's valence-band top lies 0.78 eV below r²SCAN's, and its conduction-band bottom 0.33 eV above r²SCAN's, whose gap is 4.95 eV with the supercell's settings. Unless it is said below, a deep level stays put while those edges move, so its depth changes by that edge's shift.", "The level (0/−2) takes more than one electron at once (negative U), and there the charge −1 lies 0.50 eV higher.", "At a charge of −2, it has 2 B at 1.54 Å. At a charge of 0, it has 1 O at 1.47 Å. At a charge of +1, with one unpaired electron and 75% of the atoms' spin on four O, it has 1 O at 1.40 Å.", "These energies put the crystal 1 meV per atom above its competing phases of other formulas, which is within the functional's error, so it is taken as level with them, which narrows the chemical potentials' range or fixes them. From its element at 0 K, whatever else that would form, it costs 1.10 eV less.", "At a charge of 0 the defect can capture an electron from the conduction-band bottom, which frees 3.20 eV. Its luminescence isn't settled, since with the atoms held the charge of −1 didn't stay on the defect, so these numbers are only for information. The atoms then rearrange, by 18.3 amu^½ Å in mass-weighted distance, and give 3.44 eV to phonons, which is more than that, so it gives off no light. Of that relaxation, 0.28 eV is the correction for the cell's size, mostly for the ions' polarisation beyond it. The motion and its forces are only those within the cell. An atom moves by 1.5 Å or more, so that distance is too long if a like site lies nearer. By the forces that set off that motion, the phonons' mean energy is 11 meV, and so the Huang–Rhys factor is 300. The two states' parabolas cross 0.00 eV up, which is the classical barrier to capture without light. Any error in HSE06's gap passes into these energies. This capture is at the level (0/−1), 2.85 eV above the valence-band top and 3.20 eV below the conduction-band bottom. That isn't among the levels above, since the state at a charge of −1 misses being stable by 0.50 eV where it comes nearest. In that state, with one unpaired electron and 65% of the atoms' spin on two O, it has 2 B at 1.57 to 1.60 Å.", "Much of the conduction-band bottom lies on La, whose 4f levels r²SCAN misplaces, so the defect's levels are less sure than usual.", "With the Fermi level at the valence-band top, the formation energy is 2.66 eV at a charge of +2. By these runs that charge is never stable, and in a larger cell the defect may not keep it.", "O₂ is taken as no richer than at 1000 K and 1 bar, and all else is at 0 K. With the Fermi level less than 2.75 eV below the conduction-band bottom its energy is below zero, so it would form until it had pushed the Fermi level back.", "The level (+1/0) lies inside r²SCAN's own valence band, and would leave the gap if it moved with that edge to HSE06's. By this method, the last hole at a charge of +1 is bound hardly more deeply, if at all, than one that traps itself in the perfect crystal, which gains 0.88 eV with its self-interaction avoided. So it may belong or pass to the host, and that charge may not be stable. Each charge's spin was chosen at a k-point that splits degenerate levels, and in PBEsol unless another came close there, so a higher one may be the true one. Only its likeliest places were calculated, so a lower one may have been missed. Only the nearest neighbours are listed, so longer bonds may be left out. HSE06 often makes so wide a gap too narrow, by a few tenths of an eV or, in the widest, by over 2 eV, so levels may lie further from one edge or both than is given, and one just inside the true gap may be missed. The edges' error also passes into the formation energies of charged states, and of those with a shallow or localised carrier."], "on_the_method": {"known_error": "This sort of defect wasn't checked systematically, but donors' levels deeper than 0.1 eV were 0.4 eV from measured ones on average, and anion vacancies' 0.6 eV; formation energies were 0.5 eV off for Schottky and Frenkel pairs, nearly all in halides, and a like calculation of neutral oxygen vacancies was 0.8 eV off."}}, "run_times": {"this_property": ["Our DFT code, r²SCAN single point (18 atoms, 48 k-points): 15 s on 4 vCPUs (AMD EPYC).", "Our DFT code, HSE06 single point (18 atoms, 24 k-points): 41 s on 16 vCPUs (AMD EPYC).", "Our DFT code, r²SCAN single point with band energies (18 atoms, 81 k-points, bands at 4 k-points): 18 s on 4 vCPUs (AMD EPYC).", "Our DFT code, r²SCAN DFPT Γ-point phonons, permittivity and Born charges with their ground state (18 atoms, 48 k-points, further k-points of its own for the field's response): 48 s on 16 vCPUs (AMD EPYC).", "pydefect, finite-size charge corrections, 18 runs: 2 to 4 s each on 4 vCPUs, summing to 47 s.", "Its runs, timed or not, include those on the perfect crystal, and any on an element, but not those behind its hull of competing phases."]}}